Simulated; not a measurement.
{"formula": "FePd2Ag", "space_group": "R3m", "property": "electric field gradients and quadrupole couplings", "method": {"name": "r²SCAN", "program": "our DFT code", "known_error": "In our tests on 74 crystals, none a known magnet or with a U, 83 quadrupole couplings lay typically 10% from the measured ones, but small ones can be far off, and in four salts with nearly degenerate d orbitals Fe's Mössbauer splittings were mostly 1.6 to 3 times too large."}, "notes": ["The gradients are for atoms at rest. Vzz is the tensor's principal value of largest size. A coupling is the size of eQVzz/h, for the isotope's tabulated quadrupole moment Q (Stone, IAEA, INDC(NDS)-0833, 2021). A site's number counts its element's sites in the structure's order.", "The gradients are those of the magnetic state, whose order, uneven filling of the orbitals or slight distortion can give a site a gradient or an asymmetry that the structure's symmetry forbids. Where it makes a site's atoms differ, the largest is given. An NQR line leaves out the hyperfine field of that order, which would split it.", "The remaining notes are on the crystal's structure and ground state.", "r²SCAN puts the magnetic metals Cr, Fe and Co too low in energy beside many of their compounds, so one that has been made can seem unstable, most of all where that element is among its competing phases.", "r²SCAN can give a metal moments that are too large, or that the real one lacks, and can choose the wrong order."], "caution": "Some of these results are doubtful; see the notes after them.", "values": {"sites": {"Fe": {"Vzz_1e21_V_per_m2": -0.76, "asymmetry": 0.0}, "Pd1": {"Vzz_1e21_V_per_m2": 5.49, "asymmetry": 0.0, "Vzz_axis": "along c", "isotope": "105Pd", "quadrupole_coupling_size_MHz": 87.6, "highest_NQR_line_MHz": 26.3}, "Pd2": {"Vzz_1e21_V_per_m2": 5.76, "asymmetry": 0.0, "Vzz_axis": "along c", "isotope": "105Pd", "quadrupole_coupling_size_MHz": 91.9, "highest_NQR_line_MHz": 27.6}, "Ag": {"Vzz_1e21_V_per_m2": -1.12, "asymmetry": 0.0}}}, "structure": {"cell": {"a": 2.785, "c": 26.705}, "sites": [["Fe", "3a", 0, 0, 0], ["Pd", "3a", 0, 0, 0.4103], ["Pd", "3a", 0, 0, 0.5896], ["Ag", "3a", 0, 0, 0.1668]], "relaxed_in": "r²SCAN", "starting_structure": "a calculated one from the Alexandria database"}, "ground_state": {"method": "r²SCAN", "program": "our DFT code", "energy_above_hull_meV_per_atom": 56, "magnetic_order": "ferromagnetic", "kind_of_order_is_decided_in_this_method": false}, "notes_on_the_results": {"notes": ["By Löwdin's projections, Pd1's d orbitals hold 9.39 electrons, and dxy + dx²−y² − (dxz + dyz)/2 − dz² is +0.02, with z along the axis of Vzz; Pd2's d orbitals hold 9.39 electrons, and dxy + dx²−y² − (dxz + dyz)/2 − dz² is +0.01, with z along the axis of Vzz. These counts move charge from anions to cations, so they compare only between sites with like neighbours, and to about 0.03 electron. A positive imbalance makes Vzz more positive, but uneven p orbitals, which aren't counted, often outweigh it.", "The gradient at Pd1 and Pd2 is what is left of large parts that cancel. In our repeats of gradients over 0.3 × 10²¹ V/m² that passed our other checks, our DFT code's and VASP's sizes differed by over a quarter at 3 of 36 sites of Pd and 12 of 55 of Pt.", "At Fe and Ag, a coarser mesh of k-points may change the gradient by up to a quarter, or by 0.04 × 10²¹ V/m² where it is small.", "The remaining notes are on the crystal's structure and ground state.", "The magnetic order is undecided, since the lowest states are too close to rank with confidence."]}, "run_times": {"this_property": ["Our DFT code, r²SCAN single point with electric field gradients, 2 runs (4 atoms, spin-polarised): 3.3 min (6,912 k-points) and 6.6 min (21,296 k-points) on 16 vCPUs (Intel Xeon).", "Our DFT code, r²SCAN single point (4 atoms, 4,624 k-points, spin-polarised): 2.2 min on 16 vCPUs (Intel Xeon).", "Together these used 3.2 vCPU-hours."]}}